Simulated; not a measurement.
{"formula": "SrYMnSe4", "space_group": "P2_1/m", "property": "effective masses", "method": {"name": "r²SCAN+rVV10 without spin–orbit coupling or phonons, as the bare bands' conductivity masses, averaged over each edge's carriers at 300 K", "program": "The DFT code and BoltzTraP2 26.3.1", "known_error": "We have no test on magnets, whose masses depend strongly on the functional."}, "notes": ["A carrier's mass is the harmonic mean over directions.", "The distance to the next band is the least at one k-point, among the states within 0.1 eV of the edge.", "The masses are averaged over magnetic domains.", "The moments are held in their order, which a real crystal may have lost at 300 K. Another order, even of nearly the same energy, can halve or double a heavy mass.", "The remaining notes are on the crystal's structure and ground state.", "Without a U, the gap in r²SCAN+rVV10 of a compound with moments on an open d shell can be several times too narrow.", "r²SCAN+rVV10 can choose the wrong magnetic order, or give one to a crystal that really has none."], "caution": "The crystal's structure or ground state is in some doubt; see the notes after the results.", "values": {"electron_mass_mₑ": 0.3, "electron_masses_by_direction_mₑ": {"along b": 0.1, "at 13° from c": 9.1, "at 13° from the normal to the bc plane": 21}, "electron_density_of_states_mass_mₑ": 2.3, "effective_density_of_conduction_states_at_300_K_per_cm3": 9e+19, "distance_to_the_next_conduction_band_of_its_spin_eV": 0.0, "hole_mass_mₑ": 0.35, "hole_masses_by_direction_mₑ": {"along b": 0.12, "at 22° from the normal to the bc plane": 7.0, "at 10° from [10−1]": 27}, "hole_density_of_states_mass_mₑ": 3.2, "effective_density_of_valence_states_at_300_K_per_cm3": 1.5e+20, "distance_to_the_next_valence_band_of_its_spin_eV": 0.05}, "structure": {"cell": {"a": 7.082, "b": 6.057, "c": 8.599, "beta": 107.59}, "sites": [["Sr", "2e", 0.2387, 0.25, 0.4406], ["Y", "2e", 0.2404, 0.25, 0.9348], ["Mn", "2e", 0.7467, 0.25, 0.8164], ["Se", "2e", 0.9329, 0.25, 0.6232], ["Se", "2e", 0.9392, 0.25, 0.1011], ["Se", "4f", 0.4783, 0.5126, 0.7686]], "relaxed_in": "r²SCAN+rVV10", "starting_structure": "a calculated one from the Alexandria database"}, "ground_state": {"method": "r²SCAN+rVV10", "program": "dft", "energy_above_hull_meV_per_atom": 102, "magnetic_order": "antiferromagnetic"}, "notes_on_the_results": {"notes": ["The magnetic cell is twice as large as the crystal's primitive cell. That folds the bands, so the next band can be the same one, brought from another wavevector.", "The remaining notes are on the crystal's structure and ground state.", "In its magnetic order, a distortion shifts atoms by up to 0.02 Å, which is averaged out in the structure that is given."]}, "run_times": {"this_property": ["r²SCAN+rVV10 single point with band energies, 7 runs (28 atoms, 60 k-points, spin-polarised): from 63 s (bands at 1 k-point) to 8.7 min (bands at 320 k-points) on 16 vCPUs (AMD EPYC), summing to 36 min.", "BoltzTraP2, band interpolation and Boltzmann transport (28 atoms, 12 bands, 838 irreducible k-points): 35 s on 4 vCPUs (AMD EPYC).", "Together these used 9.7 vCPU-hours."]}}